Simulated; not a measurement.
{"material": "amorphous Si₀.₉La₀.₁O₁.₄₂N₀.₃₅ on 4H-SiC", "family": "amorphous insulators on GaN and silicon carbide", "design": {"channel": "4H-SiC", "host": "Si", "guest": "La", "share": 0.1, "nitrogen": 0.2}, "what": "one cell of amorphous Si₀.₉La₀.₁O₁.₄₂N₀.₃₅", "formula": "La4N14O57Si36", "method": "Quenched from the melt with the learned potential PET-MAD, which also gave the vibrations, and relaxed with its cell in r²SCAN (our DFT code). The gap with vibrations is from one snapshot, so its difference from the gap at rest is noisy. A gap is at Γ. It passes over one filled level for every 20 anions, and up to as many empty ones that are spread over fewer than ten atoms. The optical permittivity is from r²SCAN in VASP.", "check_against_measurements": {"summary": "Barriers for holes were compared with 18 photoemission values from three groups, mostly of simple oxides on GaN. A change of insulator within one group's values was 0.63 eV off, against 1.03 eV for predicting no change, but among the metal oxides alone it was hardly better than predicting no change. Barriers for electrons failed the same check (1.6 eV off, no better than no change), and oxynitrides, the interface's own dipole and the other properties are unchecked.", "properties": {"barrier for holes": {"bar": "missed, with an error in a change of 0.63 eV, where 0.5 was allowed and predicting no change gives 1.03", "least_change_taken_as_resolved": "0.65 eV"}}, "failed": {"barrier for electrons": "an error in a change of 1.63 eV, against a bar of 0.50 and 1.60 for predicting no change"}}, "known_limit": "Against 12 measured cases on GaN and SiC, ten of this method's conduction edges were within about 0.8 eV, as often high as low. MgO's was about 3 eV too low, and that of an oxide of Al and Ti 1.5 eV too high. So a change in the barrier for electrons between insulators was no better than predicting none.", "caveats": ["By our own rule, a cell is partly crystallised if its cations' strongest Bragg peak is over half a perfect crystal's. Glassy ones have 0.15 to 0.4 of it, and some lie between.", "The hybrid's gaps of these glasses can miss those of real films by about 2 eV either way. Silica's is 9.9 eV against a measured 8.9 (Afanas'ev and Stesmans, 2000), and MgO's barriers on GaN are 2.3 eV for holes and 0.1 for electrons, against a measured 1.2 and 2.8 (Supardan and colleagues, 2019)."], "quench_ps": 13.8, "partly_crystallised": false, "density_g_cm3": 2.663, "optical_permittivity_zz": 2.538, "gap_ev": {"r2scan": 4.145, "hse06": 5.663, "dielectric_dependent_pbe0": 7.689, "dielectric_dependent_pbe0_with_vibrations": 7.749}, "cations": {"La": {"anions_around": 6.0, "median_bond_angstrom": 2.485}, "Si": {"anions_around": 3.972, "median_bond_angstrom": 1.634}}, "largest_force_left_ev_angstrom": 0.032, "structure_from_learned_potential": {"lattice_angstrom": [[11.808, 0.0, 0.0], [0.0, 11.808, 0.0], [0.0, 0.0, 11.808]], "sites_fractional": [["Si", 0.249, 0.195, 0.5075], ["O", 0.8828, 0.1012, 0.7109], ["Si", 0.0135, 0.2513, 0.5502], ["O", 0.0431, 0.2049, 0.2679], ["Si", 0.911, 0.5034, 0.2986], ["Si", 0.291, 0.9945, 0.6554], ["La", 0.3559, 0.4771, 0.2114], ["O", 0.0143, 0.1637, 0.8823], ["O", 0.6424, 0.2391, 0.3794], ["N", 0.105, 0.7648, 0.2403], ["O", 0.4244, 0.5967, 0.3971], ["Si", 0.5665, 0.3485, 0.3488], ["Si", 0.4064, 0.1291, 0.079], ["O", 0.8839, 0.5288, 0.6458], ["O", 0.2082, 0.5866, 0.3519], ["N", 0.0054, 0.9235, 0.8739], ["O", 0.2206, 0.077, 0.5747], ["Si", 0.9569, 0.2087, 0.7654], ["O", 0.209, 0.8707, 0.4251], ["Si", 0.3003, 0.5879, 0.454], ["O", 0.0608, 0.2282, 0.6784], ["N", 0.4842, 0.4484, 0.6233], ["Si", 0.1607, 0.756, 0.1046], ["Si", 0.4718, 0.7012, 0.3142], ["O", 0.5724, 0.3638, 0.2078], ["O", 0.7419, 0.9097, 0.9321], ["O", 0.416, 0.6733, 0.1971], ["O", 0.0241, 0.9415, 0.6406], ["O", 0.2289, 0.8718, 0.0717], ["O", 0.8789, 0.373, 0.2684], ["Si", 0.8869, 0.8449, 0.4504], ["Si", 0.4567, 0.5338, 0.9167], ["O", 0.5176, 0.8642, 0.0588], ["O", 0.4347, 0.6753, 0.923], ["O", 0.7046, 0.3972, 0.6875], ["Si", 0.8741, 0.6017, 0.5285], ["Si", 0.1563, 0.2491, 0.3315], ["O", 0.8021, 0.8195, 0.3463], ["Si", 0.9959, 0.7758, 0.8998], ["N", 0.888, 0.3201, 0.5461], ["N", 0.4717, 0.4722, 0.0409], ["N", 0.4729, 0.1062, 0.9476], ["Si", 0.9257, 0.0273, 0.6009], ["La", 0.827, 0.2217, 0.3705], ["O", 0.7976, 0.5801, 0.2774], ["O", 0.64, 0.7267, 0.9363], ["La", 0.2103, 0.6017, 0.7224], ["Si", 0.8392, 0.3943, 0.6604], ["Si", 0.7021, 0.7943, 0.2565], ["Si", 0.3248, 0.826, 0.4775], ["O", 0.1565, 0.9841, 0.2481], ["Si", 0.4417, 0.0129, 0.848], ["N", 0.5254, 0.2677, 0.7734], ["O", 0.7521, 0.7818, 0.1254], ["Si", 0.6933, 0.5821, 0.3687], ["Si", 0.4031, 0.3867, 0.5297], ["Si", 0.2362, 0.3906, 0.8697], ["O", 0.1909, 0.372, 0.9951], ["Si", 0.567, 0.9633, 0.143], ["O", 0.4193, 0.2618, 0.1], ["O", 0.614, 0.2872, 0.9929], ["O", 0.9974, 0.9013, 0.3915], ["O", 0.619, 0.9047, 0.2533], ["O", 0.1991, 0.3497, 0.2469], ["N", 0.3521, 0.2579, 0.5877], ["O", 0.6423, 0.4594, 0.3853], ["O", 0.944, 0.5335, 0.4311], ["N", 0.432, 0.3666, 0.3904], ["O", 0.3306, 0.5001, 0.8605], ["N", 0.1311, 0.279, 0.4748], ["O", 0.7424, 0.6156, 0.4931], ["O", 0.1441, 0.4442, 0.7827], ["O", 0.2128, 0.9242, 0.7442], ["Si", 0.5151, 0.783, 0.9477], ["N", 0.0673, 0.7419, 0.7778], ["O", 0.8677, 0.7323, 0.9305], ["Si", 0.1227, 0.6193, 0.2469], ["Si", 0.3899, 0.2293, 0.7253], ["O", 0.6844, 0.1172, 0.875], ["O", 0.4238, 0.8122, 0.3854], ["O", 0.2071, 0.626, 0.1293], ["O", 0.2868, 0.7013, 0.5339], ["O", 0.0659, 0.7374, 0.0101], ["O", 0.8361, 0.9462, 0.5326], ["O", 0.2992, 0.2784, 0.8174], ["O", 0.8669, 0.0731, 0.0044], ["O", 0.9684, 0.1199, 0.5073], ["O", 0.6663, 0.0424, 0.0892], ["O", 0.0713, 0.0408, 0.0573], ["Si", 0.1853, 0.997, 0.1162], ["Si", 0.1149, 0.8792, 0.3265], ["O", 0.2657, 0.1677, 0.3712], ["N", 0.6163, 0.6918, 0.3135], ["O", 0.4705, 0.8818, 0.8515], ["N", 0.3835, 0.0741, 0.7369], ["Si", 0.5769, 0.2032, 0.8912], ["O", 0.8887, 0.327, 0.7767], ["Si", 0.0791, 0.884, 0.7518], ["Si", 0.5282, 0.3509, 0.0798], ["Si", 0.7397, 0.0385, 0.9742], ["La", 0.046, 0.3434, 0.1214], ["N", 0.0214, 0.5304, 0.2152], ["O", 0.2848, 0.4803, 0.5344], ["O", 0.276, 0.0913, 0.0781], ["O", 0.4658, 0.0492, 0.1731], ["Si", 0.9898, 0.0446, 0.949], ["O", 0.9204, 0.7336, 0.5256], ["O", 0.3635, 0.9044, 0.5819], ["Si", 0.7546, 0.7838, 0.9868], ["Si", 0.5706, 0.4079, 0.7219], ["O", 0.5577, 0.4962, 0.831]]}, "structure_after_r2scan": {"lattice_angstrom": [[12.026, 0.154, 0.312], [0.154, 11.753, 0.061], [0.312, 0.061, 11.812]], "sites_fractional": [["Si", 0.2561, 0.1951, 0.5081], ["O", 0.8844, 0.1058, 0.7159], ["Si", 0.022, 0.2535, 0.5555], ["O", 0.0549, 0.2137, 0.2783], ["Si", 0.9194, 0.5156, 0.3044], ["Si", 0.2897, 0.9932, 0.6569], ["La", 0.3697, 0.4745, 0.2143], ["O", 0.002, 0.1664, 0.8882], ["O", 0.6581, 0.2437, 0.3707], ["N", 0.111, 0.7683, 0.2458], ["O", 0.4279, 0.597, 0.3981], ["Si", 0.5754, 0.3463, 0.3347], ["Si", 0.3955, 0.1254, 0.0726], ["O", 0.8673, 0.5326, 0.65], ["O", 0.2169, 0.5862, 0.3529], ["N", 0.0025, 0.925, 0.8822], ["O", 0.2229, 0.08, 0.5795], ["Si", 0.9528, 0.212, 0.7705], ["O", 0.1988, 0.8762, 0.4289], ["Si", 0.3039, 0.5861, 0.4538], ["O", 0.0598, 0.2311, 0.6848], ["N", 0.4938, 0.4377, 0.6102], ["Si", 0.1617, 0.7614, 0.1063], ["Si", 0.4749, 0.7007, 0.3126], ["O", 0.5739, 0.3501, 0.1934], ["O", 0.745, 0.9022, 0.9294], ["O", 0.4332, 0.6667, 0.1944], ["O", 0.0213, 0.9385, 0.6453], ["O", 0.2221, 0.8797, 0.0682], ["O", 0.8886, 0.3852, 0.2764], ["Si", 0.8726, 0.8552, 0.4541], ["Si", 0.458, 0.5271, 0.9107], ["O", 0.5143, 0.8562, 0.0598], ["O", 0.4453, 0.6693, 0.9215], ["O", 0.7044, 0.3839, 0.6807], ["Si", 0.8581, 0.6045, 0.5319], ["Si", 0.1664, 0.2535, 0.3368], ["O", 0.7876, 0.8431, 0.3527], ["Si", 0.9976, 0.7766, 0.9104], ["N", 0.8983, 0.3238, 0.5496], ["N", 0.4713, 0.4633, 0.0339], ["N", 0.4662, 0.0997, 0.9406], ["Si", 0.9295, 0.0313, 0.6056], ["La", 0.8404, 0.2295, 0.379], ["O", 0.8081, 0.5946, 0.281], ["O", 0.6481, 0.7185, 0.9467], ["La", 0.2109, 0.6064, 0.7257], ["Si", 0.8373, 0.3945, 0.6621], ["Si", 0.6962, 0.807, 0.2632], ["Si", 0.3137, 0.8268, 0.4731], ["O", 0.1464, 0.9894, 0.2494], ["Si", 0.4422, 0.0036, 0.8437], ["N", 0.5253, 0.2563, 0.7626], ["O", 0.7505, 0.7904, 0.132], ["Si", 0.6944, 0.5849, 0.3633], ["Si", 0.4118, 0.3812, 0.5228], ["Si", 0.2435, 0.3904, 0.8682], ["O", 0.1973, 0.3703, 0.9946], ["Si", 0.5533, 0.9592, 0.1396], ["O", 0.4176, 0.2558, 0.0966], ["O", 0.6098, 0.2755, 0.9783], ["O", 0.9887, 0.8977, 0.394], ["O", 0.6048, 0.9112, 0.2535], ["O", 0.2098, 0.3541, 0.2513], ["N", 0.3591, 0.2525, 0.5821], ["O", 0.6415, 0.4645, 0.3541], ["O", 0.9432, 0.5455, 0.4368], ["N", 0.4426, 0.3628, 0.3826], ["O", 0.3343, 0.4996, 0.8583], ["N", 0.1405, 0.2825, 0.4805], ["O", 0.7314, 0.5995, 0.493], ["O", 0.1524, 0.4468, 0.7862], ["O", 0.2069, 0.9271, 0.7469], ["Si", 0.5226, 0.7741, 0.9498], ["N", 0.0689, 0.7441, 0.7851], ["O", 0.8742, 0.7271, 0.9446], ["Si", 0.1343, 0.6232, 0.2514], ["Si", 0.3936, 0.2221, 0.7189], ["O", 0.6809, 0.1042, 0.8645], ["O", 0.4101, 0.8115, 0.3752], ["O", 0.2175, 0.6332, 0.1298], ["O", 0.2789, 0.7003, 0.5311], ["O", 0.0686, 0.7398, 0.0177], ["O", 0.8361, 0.9618, 0.5395], ["O", 0.3036, 0.2763, 0.8127], ["O", 0.8528, 0.0686, 0.0081], ["O", 0.9819, 0.1219, 0.5129], ["O", 0.6483, 0.0379, 0.0788], ["O", 0.0592, 0.0466, 0.0626], ["Si", 0.1745, 0.0045, 0.1156], ["Si", 0.1099, 0.883, 0.3306], ["O", 0.2727, 0.1671, 0.3711], ["N", 0.6172, 0.6999, 0.3201], ["O", 0.4817, 0.8736, 0.851], ["N", 0.3843, 0.0651, 0.7334], ["Si", 0.5731, 0.1916, 0.8804], ["O", 0.8832, 0.3316, 0.7797], ["Si", 0.0765, 0.8866, 0.7572], ["Si", 0.5263, 0.3395, 0.0698], ["Si", 0.7328, 0.0317, 0.9687], ["La", 0.0591, 0.3533, 0.1309], ["N", 0.0341, 0.5378, 0.2233], ["O", 0.2938, 0.4765, 0.5334], ["O", 0.264, 0.0987, 0.0749], ["O", 0.4458, 0.04, 0.1666], ["Si", 0.98, 0.0469, 0.9564], ["O", 0.8875, 0.7407, 0.5311], ["O", 0.3549, 0.8986, 0.5775], ["Si", 0.7565, 0.78, 0.9937], ["Si", 0.571, 0.397, 0.7114], ["O", 0.5552, 0.4868, 0.8188]]}, "run_times": ["r²SCAN and HSE06 on the channel's crystal in our DFT code (8 atoms): 8 s on 16 vCPUs (Intel Xeon).", "melt, quench and vibrations of the glass with PET-MAD, 6 runs (111 atoms): 949 to 2,438 s each on 4 vCPUs (AMD EPYC, Intel Xeon).", "r²SCAN relaxation of the glass in our DFT code, 6 runs (111 atoms): 104 to 341 s each on 16 vCPUs (AMD EPYC, Intel Xeon).", "levels of the glass in our DFT code, once with HSE06 and twice with dielectric-dependent PBE0, 6 runs (111 atoms): 205 to 1,278 s each on 16 vCPUs (AMD EPYC, Intel Xeon).", "melt and quench of the insulator on the channel with PET-MAD, 10 runs (287 atoms): 772 to 1,752 s each on 16 vCPUs (AMD EPYC, Intel Xeon).", "r²SCAN relaxation of the stack in our DFT code, 10 runs (383 atoms): 191 to 485 s each on 16 vCPUs (AMD EPYC, Intel Xeon)."]}